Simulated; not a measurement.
{"formula": "KCoAu3(CN)6", "space_group": "P312", "property": "refractive index and optical absorption", "method": {"name": "r²SCAN by independent particles, moved to HSE06's gap, without excitons, local fields, phonons or spin–orbit coupling", "program": "dft", "known_error": "We have no test on magnets, and in our tests on 54 other crystals with direct gaps over 1.2 eV, it missed the refractive index measured below the gap by 3% on average."}, "notes": ["In a magnet one shift for all transitions is crude, and those within an ion's own shell, which colour many such crystals, are missing. If p, d or f levels of Au form a band edge, spin–orbit coupling mixes them, which can brighten a weak or forbidden transition, though not one that parity forbids.", "Spin–orbit coupling, which is left out, narrows the band gap by an estimated 0.08 eV, and may move the onsets by as much.", "HSE06 can open a false gap in a magnetic chalcogenide, pnictide or intermetallic compound of V, Cr, Fe, Co or Ni that is really a metal, or make a real gap far too wide: in one of our tests three times the measured one.", "The onsets share the error of HSE06's gap. In our tests on 44 magnetic insulators of 3d metals, HSE06 missed the measured gap, mostly an edge of absorption, by 0.7 eV on average, and was usually too wide.", "The remaining notes are on the crystal's structure and ground state.", "r²SCAN can choose the wrong magnetic order, or give one to a crystal that really has none.", "r²SCAN puts the magnetic metals Cr, Fe and Co too low in energy beside many of their compounds, so this crystal's energy above the hull may be too high."], "caution": "The crystal's structure or ground state is in some doubt; see the notes after the results.", "values": {"refractive_index_at_long_wavelengths": 1.91, "electronic_permittivity": 3.64, "refractive_index_at_589_nm": 1.98, "refractive_index_at_589_nm_by_polarisation": {"across c": 1.95, "along c": 2.04}, "birefringence_at_long_wavelengths": 0.108, "birefringence_at_589_nm": 0.084, "abbe_number": 15, "onset_of_direct_absorption_at_1_per_μm_eV": 2.89, "onset_above_band_gap_eV": 0.03, "onset_of_direct_absorption_at_10_per_μm_eV": 3.9, "direct_absorption_at_589_nm_per_μm": 0, "efficiency_of_an_ideal_solar_cell_0.5_μm_thick_by_direct_absorption_percent": 3.8}, "structure": {"cell": {"a": 6.822, "c": 7.734}, "sites": [["K", "1a", 0, 0, 0], ["Co", "1c", "1/3", "2/3", 0], ["Au", "3k", 0.8288, 0.1712, 0.5], ["C", "6l", 0.3401, 0.0128, 0.7147], ["N", "6l", 0.0855, 0.4203, 0.8388]], "relaxed_in": "r²SCAN", "starting_structure": "a measured one from the Crystallography Open Database"}, "ground_state": {"method": "r²SCAN", "program": "dft", "energy_above_hull_meV_per_atom": 235, "magnetic_order": "ferromagnetic", "kind_of_order_is_decided_in_this_method": false}, "notes_on_the_results": {"notes": ["Every transition is moved up by 1.32 eV, which makes the least direct gap 2.86 eV, as in HSE06. That is also its band gap.", "The transition across r²SCAN's least direct gap, at M, is forbidden or nearly so: its Kane energy 2|p|²/m is under 0.01 eV. The first transition at that point whose mean Kane energy is 1 eV or more lies 1.89 eV higher.", "The polarisations' onsets lie close together: their spread, from where one reaches 1 per μm to where all do, is 0.06 eV.", "Up to 10 eV, the mean ε₂, smoothed by 0.1 eV, has peaks of 3.9 at 4.8 eV, 3.8 at 8.1 eV and 2.8 at 8.7 eV.", "Sunlight (AM1.5G) offers 2.7 mA/cm² above the band gap of 2.86 eV, of which a film 500 nm thick on a mirror, with no reflection at its front, absorbs 1.6. With only the radiative loss of a perfect absorber with that gap, a film's efficiency would be 3.8%.", "The remaining notes are on the crystal's structure and ground state.", "The magnetic order is undecided, since the lowest states are too close to rank with confidence.", "Without a U, the gap in r²SCAN of a compound with moments on an open d shell can be several times too narrow."]}, "run_times": {"this_property": ["HSE06 single point with band energies (17 atoms, 3×3×3 k-mesh, bands at 4 k-points, spin-polarised): 71 s on 16 vCPUs (AMD EPYC).", "r²SCAN single point with independent-particle optics (17 atoms, 150 k-points, 75-point k-mesh for the optics, 137 bands, k·p interpolation between the k-points, spin-polarised): 50 s on 16 vCPUs (AMD EPYC).", "r²SCAN single point with independent-particle optics (17 atoms, 150 k-points, 1 k-point for the optics, 32 empty bands, spin-polarised): 43 s on 16 vCPUs (AMD EPYC).", "Together these used 44 vCPU-minutes."]}}